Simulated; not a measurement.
{"material": "amorphous SiO₂/largely crystalline HfO₂ with an oxide layer of 75% Ti and 25% Dy", "family": "dipole layers between amorphous silica and largely crystalline hafnia", "design": {"dopant": "Dy", "codopant": "Ti", "share": 75}, "added_cations_1e14_per_cm2": {"Dy": 1.81, "Ti": 5.44}, "method": "Learned potentials made this structure. NEP89 quenched the two films, and PET-MAD relaxed them, and then, with every mass set to 25 u, melted the middle of the stack at 5000 K, held it at 3200 K for 4.5 ps, cooled it to 1400 K in 9 ps and then to 100 K, and relaxed it. r²SCAN in our DFT code at 500 eV (PAW, Γ point, dipole correction) then relaxed it for up to 12 steps, towards 0.12 eV/Å. Atoms tagged 0 stayed where the potentials put them, and those tagged 2 moved as one body. The undoped stacks' and crystalline oxides' values were calculated beforehand in our DFT code, with the same PAW files. A threshold shift is the vacuum step of a blank, which is the same stack with a layer of HfO₂, less this stack's. The learned potential is poor for open 4f shells, so it melted Y in place of Dy, and only the DFT relaxation tells the two apart. There Dy is trivalent, with its 4f electrons held in the core, so their levels are left out of the gap.", "check_against_measurements": "This method missed its check: for six elements, differences between mean shifts were 0.32 V off, where 0.25 was allowed and predicting no change gives 0.44. That supports a large change's direction, and not its size. The other quantities are unchecked. Measured with Dy alone, in other stacks: about −0.25 V from a 1 nm cap, of which an unknown share reached the interface (Van Elshocht et al., Journal of Vacuum Science and Technology B 27, 209, 2009). Measured with Ti alone, in other stacks: about +0.25 V for 1 nm of its oxide (Maeng et al., Applied Physics Letters 96, 082905, 2010).", "limits": "There is no silicon channel, gate metal or fixed charge, and the layer was put at the interface by hand. The potentials have no explicit long-range electrostatics. PET-MAD's energies favour large dipoles more than r²SCAN's do, so it probably exaggerates differences between layers. The slab's free faces can set its gap. The melt's height is fixed by an assumed volume for each oxide, which the added thickness mostly repeats.", "note": "This is one small glass. Its step scatters from glass to glass by 0.6 to 1.2 V, depending on the layer, so only the mean of many is a prediction. A state's shares are as our DFT code divides it among the atoms, and another division would give other shares.", "caution": "Some of these results are doubtful; see the notes after them.", "zero_of_the_shifts": "The blank only adds HfO₂ to HfO₂, which should shift nothing, yet its vacuum step lies 0.26 ± 0.05 V from that of the stack with no layer, for an unknown cause. So the zero of these shifts is unsure by about that much, and those from the blank were mostly more negative than the measured ones. This layer's mean shift is negative from the blank and positive from the stack with no layer, so the calculation doesn't show which way it moves a threshold.", "threshold_shift_of_all_cells_V": {"mean": -0.011, "standard_error": 0.064, "cells": 127, "mean_from_the_stack_with_no_layer": 0.257}, "r2SCAN": {"vacuum_step_hafnia_less_silica_eV": -0.555, "slab_gap_eV": 2.772, "highest_filled_state_shares": {"O": 0.94, "Si": 0.0, "Hf": 0.06, "Ti": 0.0, "Dy": 0.0}, "lowest_empty_state_shares": {"O": 0.21, "Si": 0.0, "Hf": 0.05, "Ti": 0.73, "Dy": 0.0}, "threshold_shift_V": 0.101, "largest_force_left_eV_per_angstrom": 0.084, "dopants": {"Dy": {"effective_coordination_number": 5.72, "oxygen_bond_angstrom": 2.287, "share_of_its_oxygens_on_Si": 0.25, "share_of_its_oxygens_on_Hf": 0.83}, "Ti": {"effective_coordination_number": 4.64, "oxygen_bond_angstrom": 1.88, "share_of_its_oxygens_on_Si": 0.58, "share_of_its_oxygens_on_Hf": 0.54}}, "Si_O_Si_bridges": 38, "oxygens_on_one_Si": 20, "O_O_bonds": 0}, "structure_from_the_learned_potentials": {"cell_angstrom": [10.5, 10.5, 29.0], "elements": "O O Si Si Si O O O Si O O Si O O Si O Si O Si Si O O O O O Si O Si O O O O Si O Si Si O O Si O O O O Si O O O O O O Si O O Si O O O O O O Si O Si O Si Si O O O Si Si O O O O O O O Hf O O Hf O Hf O Hf Hf O Hf O Hf Hf O O Hf O O O Hf O O O O O O Hf O O Hf O O Hf O O Hf O Hf O Hf O Hf Hf Hf O Hf O Hf O O O Hf O O O O O O O O O Hf O O Hf Ti O O O O O Ti Dy Ti O O Ti O Ti Ti O O O Dy O O O O", "tags": "11100011100110011011101000011110000000100010011110101111001111101011100022111121112122111221121122212221122111211111211112212211121212112211111211111111111111111111111", "positions_angstrom": [[4.449, 8.828, 12.89], [10.471, 3.214, 10.723], [1.681, 5.96, 11.51], [5.177, 0.056, 6.795], [10.236, 8.836, 7.18], [8.065, 0.122, 8.494], [4.943, 8.764, 16.347], [3.575, 10.248, 9.902], [5.497, 1.204, 12.164], [1.141, 4.42, 7.574], [4.697, 5.555, 5.614], [2.742, 4.136, 14.095], [2.364, 4.89, 12.628], [2.021, 5.082, 5.209], [1.091, 3.98, 6.008], [2.531, 7.306, 11.756], [3.7, 9.801, 16.509], [6.965, 6.523, 6.757], [9.094, 10.032, 9.593], [4.656, 3.917, 9.146], [1.508, 6.007, 9.824], [5.476, 10.496, 8.358], [7.942, 6.884, 9.133], [4.266, 1.364, 6.396], [8.49, 2.088, 6.765], [3.159, 6.142, 5.74], [2.283, 10.496, 5.424], [5.167, 9.895, 9.794], [0.221, 6.008, 15.208], [1.938, 1.668, 10.388], [5.346, 4.344, 10.557], [9.384, 10.019, 6.385], [2.674, 8.983, 5.938], [4.204, 9.258, 6.515], [2.622, 1.268, 6.408], [8.585, 3.684, 6.421], [8.774, 4.814, 7.602], [2.877, 6.382, 7.327], [3.047, 1.202, 9.343], [6.706, 0.15, 6.188], [2.934, 7.616, 5.056], [1.292, 8.655, 6.769], [9.846, 0.696, 10.393], [8.154, 0.487, 6.916], [1.854, 2.555, 5.829], [5.763, 8.392, 9.813], [3.201, 4.506, 9.036], [9.366, 0.133, 17.226], [6.4, 2.526, 12.08], [9.471, 7.399, 6.988], [7.454, 0.608, 14.547], [7.084, 4.106, 5.83], [6.936, 7.077, 11.67], [0.457, 1.692, 10.975], [5.908, 0.252, 10.946], [1.941, 9.573, 12.923], [10.009, 3.853, 5.575], [5.543, 4.683, 7.978], [1.756, 2.81, 14.197], [8.261, 9.052, 10.564], [7.233, 7.818, 10.268], [6.508, 4.817, 13.124], [2.9, 8.291, 12.971], [2.164, 1.002, 7.968], [6.498, 4.077, 11.65], [2.068, 5.464, 8.39], [0.643, 1.358, 12.553], [4.298, 2.291, 9.212], [9.791, 3.405, 18.279], [8.352, 6.4, 7.62], [6.032, 5.204, 6.504], [10.206, 9.215, 8.761], [9.31, 3.352, 22.3], [1.804, 10.212, 21.681], [1.967, 1.83, 20.189], [7.94, 9.312, 20.404], [10.495, 8.927, 19.194], [9.918, 2.891, 15.827], [3.247, 8.612, 22.129], [6.719, 6.36, 18.615], [7.481, 4.285, 20.388], [8.993, 7.075, 15.772], [9.888, 8.696, 23.944], [5.635, 3.561, 20.764], [1.835, 1.617, 23.606], [3.016, 1.576, 21.943], [2.43, 0.836, 13.616], [4.846, 5.61, 21.008], [5.909, 6.921, 16.739], [4.064, 3.394, 22.095], [8.621, 1.433, 22.095], [0.527, 0.134, 20.042], [1.679, 6.264, 17.523], [6.745, 4.768, 22.84], [5.928, 10.426, 20.971], [1.899, 3.458, 17.915], [9.701, 7.046, 22.058], [7.147, 7.759, 23.871], [5.872, 6.632, 22.919], [0.088, 8.386, 16.029], [9.815, 10.187, 21.804], [1.439, 3.568, 21.806], [1.916, 8.664, 23.759], [9.854, 1.74, 20.344], [9.552, 5.805, 17.356], [0.561, 6.938, 23.519], [1.658, 6.828, 21.821], [4.485, 1.361, 20.21], [5.307, 7.342, 19.872], [6.731, 1.923, 21.33], [1.827, 5.043, 23.829], [3.293, 1.854, 18.64], [1.43, 0.594, 18.172], [3.934, 1.364, 12.429], [0.452, 4.452, 16.613], [4.287, 6.842, 18.175], [8.654, 5.256, 22.06], [4.463, 3.583, 18.891], [0.683, 3.586, 19.846], [6.127, 0.517, 13.526], [8.215, 4.984, 18.685], [2.958, 5.188, 22.12], [0.447, 3.4, 23.5], [2.366, 4.878, 15.576], [8.317, 8.555, 22.466], [9.83, 1.435, 23.787], [7.868, 9.535, 18.502], [9.942, 5.222, 20.144], [3.202, 8.055, 20.223], [7.314, 10.349, 22.463], [3.417, 5.057, 17.828], [9.851, 5.226, 23.84], [7.182, 1.811, 15.619], [5.331, 8.404, 21.682], [7.303, 6.894, 21.409], [2.257, 5.046, 19.91], [3.876, 6.779, 23.181], [4.242, 0.036, 22.367], [2.672, 7.51, 14.411], [5.836, 9.201, 19.149], [8.429, 2.054, 17.341], [7.329, 0.948, 18.553], [7.297, 3.71, 17.453], [0.622, 10.285, 23.393], [0.622, 10.165, 16.733], [7.182, 9.615, 15.054], [3.796, 10.394, 14.96], [0.097, 5.913, 11.874], [7.328, 5.799, 15.57], [8.891, 0.905, 13.927], [5.386, 9.233, 14.442], [1.115, 7.044, 19.674], [1.56, 7.191, 15.811], [7.734, 8.057, 17.059], [4.254, 3.641, 14.225], [7.042, 6.616, 13.424], [8.642, 7.203, 13.801], [10.247, 2.137, 14.132], [9.598, 4.408, 11.708], [2.327, 8.995, 16.767], [0.98, 0.595, 15.249], [9.518, 3.565, 13.3], [6.153, 3.873, 15.248], [4.066, 0.556, 17.422], [5.787, 7.417, 14.528], [4.926, 5.14, 16.494], [7.928, 4.451, 11.01]]}, "structure_after_r2SCAN": {"cell_angstrom": [10.5, 10.5, 29.0], "elements": "O O Si Si Si O O O Si O O Si O O Si O Si O Si Si O O O O O Si O Si O O O O Si O Si Si O O Si O O O O Si O O O O O O Si O O Si O O O O O O Si O Si O Si Si O O O Si Si O O O O O O O Hf O O Hf O Hf O Hf Hf O Hf O Hf Hf O O Hf O O O Hf O O O O O O Hf O O Hf O O Hf O O Hf O Hf O Hf O Hf Hf Hf O Hf O Hf O O O Hf O O O O O O O O O Hf O O Hf Ti O O O O O Ti Dy Ti O O Ti O Ti Ti O O O Dy O O O O", "tags": "11100011100110011011101000011110000000100010011110101111001111101011100022111121112122111221121122212221122111211111211112212211121212112211111211111111111111111111111", "positions_angstrom": [[4.28, 9.122, 12.764], [10.366, 3.33, 10.507], [1.563, 6.211, 11.438], [5.177, 0.056, 6.795], [10.236, 8.836, 7.18], [8.065, 0.122, 8.494], [4.739, 9.102, 16.219], [3.545, 10.299, 9.907], [5.427, 1.402, 12.04], [1.141, 4.42, 7.574], [4.697, 5.555, 5.614], [2.587, 4.43, 14.027], [2.263, 5.2, 12.572], [2.021, 5.082, 5.209], [1.091, 3.98, 6.008], [2.308, 7.622, 11.66], [3.506, 10.16, 16.373], [6.965, 6.523, 6.757], [9.095, 10.039, 9.592], [4.633, 3.954, 9.15], [1.511, 6.11, 9.768], [5.476, 10.496, 8.358], [7.931, 6.924, 9.111], [4.266, 1.364, 6.396], [8.49, 2.088, 6.765], [3.159, 6.142, 5.74], [2.283, 10.496, 5.424], [5.135, 9.943, 9.802], [0.022, 6.39, 15.085], [1.878, 1.754, 10.343], [5.24, 4.49, 10.556], [9.384, 10.019, 6.385], [2.674, 8.983, 5.938], [4.204, 9.258, 6.515], [2.622, 1.268, 6.408], [8.585, 3.684, 6.421], [8.774, 4.814, 7.602], [2.877, 6.382, 7.327], [3.022, 1.252, 9.351], [6.706, 0.15, 6.188], [2.934, 7.616, 5.056], [1.292, 8.655, 6.769], [9.824, 0.737, 10.358], [8.154, 0.487, 6.916], [1.854, 2.555, 5.829], [5.735, 8.445, 9.802], [3.16, 4.488, 9.032], [9.134, 0.494, 17.054], [6.405, 2.664, 11.918], [9.471, 7.399, 6.988], [7.302, 0.876, 14.458], [7.084, 4.106, 5.83], [6.836, 7.091, 11.6], [0.37, 1.835, 10.866], [5.869, 0.338, 10.926], [1.805, 9.944, 12.785], [10.009, 3.853, 5.575], [5.543, 4.683, 7.978], [1.598, 3.115, 14.078], [8.244, 9.071, 10.561], [7.203, 7.857, 10.236], [6.464, 4.948, 13.069], [2.714, 8.63, 12.848], [2.164, 1.002, 7.968], [6.454, 4.24, 11.586], [2.068, 5.464, 8.39], [0.513, 1.655, 12.465], [4.296, 2.32, 9.224], [9.563, 3.773, 18.124], [8.352, 6.4, 7.62], [6.032, 5.204, 6.504], [10.206, 9.215, 8.761], [9.009, 3.73, 22.144], [1.503, 10.59, 21.525], [1.672, 2.22, 20.035], [7.669, 9.694, 20.256], [10.218, 9.317, 19.02], [9.708, 3.258, 15.663], [2.946, 8.99, 21.974], [6.457, 6.693, 18.485], [7.203, 4.658, 20.237], [8.784, 7.46, 15.668], [9.588, 9.074, 23.789], [5.354, 3.956, 20.636], [1.534, 1.995, 23.45], [2.715, 1.954, 21.787], [2.342, 1.198, 13.47], [4.558, 6.002, 20.87], [5.679, 7.239, 16.611], [3.763, 3.772, 21.94], [8.32, 1.811, 21.939], [0.231, 0.512, 19.897], [1.446, 6.645, 17.367], [6.444, 5.146, 22.684], [5.625, 10.802, 20.828], [1.648, 3.829, 17.773], [9.4, 7.424, 21.903], [6.846, 8.137, 23.715], [5.571, 7.01, 22.764], [-0.137, 8.768, 15.905], [9.514, 10.565, 21.649], [1.139, 3.946, 21.65], [1.615, 9.042, 23.604], [9.55, 2.113, 20.175], [9.316, 6.169, 17.226], [0.26, 7.316, 23.364], [1.357, 7.206, 21.665], [4.175, 1.706, 20.06], [5.034, 7.711, 19.722], [6.426, 2.299, 21.173], [1.526, 5.421, 23.673], [3.018, 2.22, 18.493], [1.193, 0.96, 18.039], [3.866, 1.64, 12.262], [0.217, 4.815, 16.466], [4.042, 7.196, 18.005], [8.354, 5.634, 21.905], [4.192, 3.96, 18.766], [0.426, 3.978, 19.697], [5.967, 0.784, 13.463], [7.967, 5.338, 18.544], [2.657, 5.566, 21.965], [0.146, 3.778, 23.344], [2.17, 5.172, 15.482], [8.016, 8.933, 22.31], [9.53, 1.813, 23.632], [7.607, 9.898, 18.363], [9.662, 5.6, 19.998], [2.902, 8.432, 20.064], [7.013, 10.727, 22.308], [3.179, 5.41, 17.642], [9.55, 5.604, 23.685], [7.018, 2.092, 15.509], [5.03, 8.782, 21.527], [6.992, 7.282, 21.243], [1.978, 5.429, 19.762], [3.576, 7.157, 23.025], [3.942, 0.414, 22.212], [2.478, 7.872, 14.298], [5.572, 9.561, 19.0], [8.226, 2.399, 17.23], [7.088, 1.312, 18.404], [7.073, 4.046, 17.307], [0.322, 10.663, 23.238], [0.406, 10.538, 16.604], [7.017, 9.88, 14.965], [3.627, 10.719, 14.818], [-0.033, 6.112, 11.728], [7.152, 6.107, 15.423], [8.73, 1.169, 13.818], [5.221, 9.51, 14.321], [0.841, 7.423, 19.516], [1.334, 7.597, 15.693], [7.496, 8.376, 16.955], [4.082, 3.886, 14.163], [6.899, 6.814, 13.397], [8.425, 7.598, 13.707], [10.09, 2.401, 14.026], [9.52, 4.573, 11.49], [2.12, 9.374, 16.633], [0.81, 0.943, 15.117], [9.395, 3.798, 13.097], [5.983, 4.15, 15.176], [3.827, 0.942, 17.265], [5.589, 7.692, 14.409], [4.723, 5.461, 16.357], [7.835, 4.61, 10.849]]}, "notes_on_the_results": {"known_limit": "Where our DFT code holds a lanthanide's 4f shell in the core, it uses pslibrary's PAW files with an added f projector. That projector was set by agreement with VASP, so a repeat in VASP isn't wholly independent. "}, "run_times": ["melt and quench of 2 cells with the learned potential PET-MAD, 64 runs (167 atoms): 2,048 to 5,146 s each on 4 vCPUs (AMD EPYC, Intel Xeon).", "r²SCAN relaxation in our DFT code, 127 runs (167 atoms): 100 to 1,174 s each on 16 vCPUs (AMD EPYC, Intel Xeon).", "HSE06 single point in our DFT code, 4 runs (167 atoms): 507 to 1,115 s each on 16 vCPUs (AMD EPYC, Intel Xeon)."]}